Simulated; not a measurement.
{"formula": "Li3N", "space_group": "P6/mmm", "property": "relaxed structure and ground state", "method": {"name": "r²SCAN", "program": "ABINIT 10.8.3", "in_general": "The crystal is relaxed with density functional theory in ABINIT, a plane-wave PAW code, using r²SCAN, a meta-GGA functional, with spin. DFT starts from a learned potential's guess (PET-MAD or PET-OMat) where that lies near the starting structure, and from the starting structure too where the guess goes far. A few collinear magnetic orders are tried wherever a moment survives, and the relaxation keeps the starting symmetry unless such an order lowers it. All this is at 0 K, for perfectly ordered crystals, without zero-point energy, spin–orbit coupling, a Hubbard U or long-range dispersion forces. ABINIT's PAW files are the JTH set, which was made with PBE.", "caveats": ["With this program's PAW files, the formation energies of some oxides, nitrides and fluorides lay 0.04 to 0.07 eV per atom from another program's in tests."]}, "values": {"volume_Å3_per_atom": 11.02, "density_g_per_cm3": 1.31, "formation_energy_eV_per_atom": -0.447, "band_gap_eV": 1.38, "least_direct_gap_eV": 1.59, "magnetic_order": "none"}, "structure": {"cell": {"a": 3.623, "c": 3.876}, "sites": [["Li", "1a", 0, 0, 0], ["Li", "2d", "1/3", "2/3", 0.5], ["N", "1b", 0, 0, 0.5]], "relaxed_in": "r²SCAN", "starting_structure": "a measured one from the Crystallography Open Database", "before_relaxation": {"space_group": "P6/mmm", "cell": {"a": 3.677, "c": 3.88}, "sites": [["Li", "1a", 0, 0, 0], ["Li", "2d", "1/3", "2/3", 0.5], ["N", "1b", 0, 0, 0.5]]}}, "measured": ["Measured at an unlisted temperature: a = 3.677 Å and c = 3.880 Å (Cabana et al., Inorganic Chemistry, 2004; COD 4311893). The relaxed volume is 3.0% smaller."], "notes_on_the_results": {"notes": ["Relaxed Li₃N: space group P6/mmm, 4 atoms in the primitive cell, 11.02 Å³ per atom, 1.31 g/cm³", "Neighbours: Li1 has 2 N at 1.94 Å (180° apart). Li2 has 3 Li at 2.09 Å and 3 N at 2.09 Å. N has 8 Li (2 at 1.94 and 6 at 2.09 Å) [NLi₈ hexagonal bipyramid].", "Formation energy: −0.447 eV per atom, from bcc Li (space group Im-3m) and N₂ molecules.", "Magnetism: no moments survive from a start with parallel spins.", "Band gap (r²SCAN): 1.38 eV, indirect, from A to Γ. The least direct gap is 1.59 eV, at Γ."]}, "run_times": {"this_calculation": ["ABINIT, r²SCAN single point, 2 runs (4 atoms): 32 s (5×5×5 k-mesh, spin-polarised, light settings) and 35 s (8×8×8 k-mesh) on 16 vCPUs (AMD EPYC).", "The learned potential PET-OMat, finite-difference Hessian to precondition DFT's relaxation (4 atoms): 6 s on 4 vCPUs (AMD EPYC).", "ABINIT, r²SCAN relaxation (4 atoms, 5×5×5 k-mesh, 3 steps): 76 s on 16 vCPUs (AMD EPYC).", "ABINIT, r²SCAN single point with band energies (4 atoms, 294 k-points, bands at 140 k-points): 44 s on 16 vCPUs (AMD EPYC).", "Together these used 50 vCPU-minutes."]}}